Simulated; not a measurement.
{"formula": "BaCaAl4", "space_group": "P-3m1", "property": "electric field gradients and quadrupole couplings", "method": {"name": "r²SCAN", "program": "dft", "known_error": "In our tests on 74 crystals, 83 quadrupole couplings of various elements lay typically 10% from the measured ones, and within 25% four times in five, though small ones can be far off."}, "notes": ["The gradients are for atoms at rest. Vzz is the tensor's principal value of largest size. A coupling is the size of eQVzz/h, for the isotope's tabulated quadrupole moment Q (Stone, IAEA, INDC(NDS)-0833, 2021). A site's number counts its element's sites in the structure's order."], "caution": "Some of these results are doubtful; see the notes after them.", "structure": {"cell": {"a": 5.844, "c": 9.567}, "sites": [["Ba", "2d", "1/3", "2/3", 0.0647], ["Ca", "2d", "1/3", "2/3", 0.4334], ["Al", "1a", 0, 0, 0], ["Al", "1b", 0, 0, 0.5], ["Al", "6i", 0.1687, 0.8313, 0.7348]], "relaxed_in": "r²SCAN", "starting_structure": "a calculated one from the Alexandria database"}, "values": {"sites": {"Ba": {"Vzz_1e21_V_per_m2": -1.69, "asymmetry": 0.0, "isotope": "137Ba", "quadrupole_coupling_size_MHz": 9.65, "highest_NQR_line_MHz": 4.82}, "Ca": {"Vzz_1e21_V_per_m2": 0.44, "asymmetry": 0.0, "isotope": "43Ca", "quadrupole_coupling_size_MHz": 0.431, "highest_NQR_line_MHz": 0.092}, "Al1": {"Vzz_1e21_V_per_m2": 2.31, "asymmetry": 0.0, "Vzz_axis": "along c", "isotope": "27Al", "quadrupole_coupling_size_MHz": 8.19, "highest_NQR_line_MHz": 2.46}, "Al2": {"Vzz_1e21_V_per_m2": 0.45, "asymmetry": 0.0, "Vzz_axis": "along c", "isotope": "27Al", "quadrupole_coupling_size_MHz": 1.59, "highest_NQR_line_MHz": 0.478}, "Al3": {"Vzz_1e21_V_per_m2": 0.89, "asymmetry": 0.61, "Vzz_axis": "at right angles to c", "isotope": "27Al", "quadrupole_coupling_size_MHz": 3.16, "highest_NQR_line_MHz": 0.891}}}, "ground_state": {"method": "r²SCAN", "program": "dft", "energy_above_hull_meV_per_atom": 70, "magnetic_order": "none"}, "notes_on_the_results": {"notes": ["By Löwdin's projections, Al1's p orbital along the axis of Vzz holds 0.56 electrons, and the two across it 0.72 each on average; Al2's p orbital along the axis of Vzz holds 0.68 electrons, and the two across it 0.81 each on average; Al3's p orbital along the axis of Vzz holds 0.65 electrons, and the two across it 0.77 each on average. These counts move charge from anions to cations, so they compare only between sites with like neighbours, and to about 0.03 electron. In our tests an imbalance of under 0.2 electron followed the gradient poorly.", "At Ba and Ca, a coarser mesh of k-points may change the gradient by up to a quarter, or by 0.04 × 10²¹ V/m² where it is small."]}, "run_times": {"this_property": ["r²SCAN single point with electric field gradients, 2 runs (12 atoms): 4 s (450 k-points) and 9 s (847 k-points) on 16 vCPUs (AMD EPYC).", "r²SCAN single point (12 atoms, 450 k-points): 7 s on 16 vCPUs (AMD EPYC).", "Together these used 5.3 vCPU-minutes."]}}